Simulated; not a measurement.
{"material": "amorphous Ni₅₅Ta₂₀Si₁₅Al₁₀", "nominal_atomic_percent": {"Al": 10.0, "Ni": 55.0, "Si": 15.0, "Ta": 20.0}, "how_its_cells_were_made": "The learned potential PET-MAD-S 1.6 cooled 6 melts of about 100 atoms (starting temperature 2200 to 2700 K) at 24 to 30 K/ps, with its pressure corrected to DFT's, to 45% of their starting temperature, and then to 300 K in a few ps. VASP, in r²SCAN at one k-point, without spin, then relaxed each glass's atoms and volume at 0 K. So fast a quench leaves more disorder than a real glass has, and the composition may really crystallise or unmix.", "cell": "Number 4 of 6. One cell's values scatter about the glass's.", "atoms_in_the_cell": {"Al": 10, "Ni": 55, "Si": 15, "Ta": 20}, "structure": {"method": "A learned potential's quench, relaxed in r²SCAN by VASP.", "cubic_cell_side_angstrom": 10.798, "positions_angstrom": {"Al": [[7.97, 5.38, 9.86], [5.07, 9.01, 5.66], [10.17, 5.44, 2.55], [9.42, 7.26, 4.6], [6.63, 10.72, 10.3], [5.67, 5.29, 2.69], [0.31, 3.57, 6.68], [6.78, 7.96, 9.64], [10.73, 0.09, 9.09], [7.55, 7.35, 2.42]], "Ni": [[4.81, 4.5, 6.92], [6.19, 8.81, 1.05], [9.93, 7.82, 2.32], [2.98, 3.44, 10.08], [1.49, 4.86, 0.79], [0.78, 0.35, 5.89], [3.33, 6.22, 3.43], [7.18, 7.94, 4.89], [2.5, 0.93, 10.21], [3.68, 9.36, 7.63], [0.99, 6.55, 4.18], [4.39, 7.78, 9.61], [10.45, 2.97, 4.21], [3.1, 1.87, 3.08], [4.36, 10.04, 0.17], [0.04, 8.61, 8.74], [2.02, 2.56, 5.26], [7.15, 10.24, 5.73], [5.06, 0.55, 6.66], [8.59, 3.13, 6.3], [10.73, 10.11, 2.42], [3.7, 5.41, 8.87], [6.73, 2.38, 9.9], [5.91, 6.27, 0.4], [7.02, 1.39, 1.39], [10.0, 5.08, 8.32], [7.35, 0.72, 3.59], [10.24, 1.59, 7.47], [4.03, 4.08, 4.41], [6.26, 3.66, 1.23], [2.2, 7.32, 8.27], [6.11, 5.82, 8.54], [9.42, 1.33, 2.4], [10.03, 5.05, 5.17], [5.29, 7.7, 3.17], [6.42, 3.93, 5.23], [3.8, 3.95, 1.76], [8.86, 3.11, 8.88], [4.7, 2.46, 8.49], [8.63, 9.59, 9.39], [9.95, 4.47, 10.76], [8.61, 7.61, 0.26], [2.77, 7.87, 5.71], [2.61, 3.48, 7.68], [7.71, 5.65, 4.08], [6.26, 9.81, 8.11], [8.84, 1.08, 10.4], [10.69, 3.15, 1.72], [4.88, 10.76, 2.55], [6.6, 7.72, 7.15], [8.84, 9.49, 3.92], [0.35, 0.77, 0.56], [3.83, 7.99, 1.29], [8.81, 7.29, 8.47], [8.09, 5.25, 1.5]], "Si": [[6.54, 9.51, 3.4], [1.46, 9.33, 7.1], [4.34, 7.08, 7.42], [2.77, 6.48, 10.61], [8.42, 3.03, 0.63], [6.77, 3.58, 7.87], [6.83, 1.72, 5.61], [10.6, 9.16, 0.32], [1.98, 2.44, 1.12], [4.47, 0.21, 8.95], [4.14, 2.5, 6.1], [1.46, 5.14, 8.61], [5.23, 4.25, 10.11], [3.24, 8.59, 3.59], [0.87, 1.11, 3.59]], "Ta": [[0.52, 2.78, 9.61], [2.29, 1.06, 7.69], [9.24, 9.22, 6.74], [8.02, 5.72, 6.66], [1.48, 7.55, 1.82], [0.17, 6.89, 6.8], [2.46, 5.38, 5.97], [9.36, 0.87, 5.1], [8.4, 9.99, 1.46], [5.34, 6.23, 5.2], [0.66, 9.11, 4.49], [8.15, 3.32, 3.38], [10.79, 6.66, 10.23], [2.38, 10.4, 1.91], [5.47, 2.35, 3.36], [1.71, 4.12, 3.28], [4.6, 1.79, 0.53], [7.87, 0.9, 7.93], [2.21, 9.16, 10.01], [3.15, 0.09, 4.94]]}}, "density": {"method": "The volume that VASP's r²SCAN gave after the learned potential's quench.", "known_error": "Against 31 measured amorphous metals it was 3% high on average, and its root-mean-square error in a change was 9%.", "g_per_cm3": 9.94}, "resistivity": {"method": "Calculated by the Kubo–Greenwood formula, in r²SCAN without spin, by our plane-wave PAW DFT code, at 500 eV on a shifted 3×3×3 mesh. The formula's delta function is broadened to a half-width of 0.1 eV at 1/e of its height. The conductivity is averaged over the axes. The structure is VASP's relaxed one, with no thermal motion, so the temperature enters only by the Fermi function. Spin–orbit coupling, localisation beyond the cell, and a real sample's impurities, voids and surfaces are left out.", "known_error": "It narrowly missed our bar on 93 measured amorphous metals with under 40% of Mn, Fe and Co. It was about 10% low on average, and the root-mean-square error of the logarithm was 26% (32% among films), against 53% for one constant. By a split made afterwards, the 71 that are based on transition metals give 21% against 28%, with 83% of clearly different pairs in the right order, where our bar is 85%. All ten that measure over 300 µΩ cm came out at 0.4 to 0.7 of that. Only one of the 93 held nitrogen, and none was a boride or phosphide of an early transition metal.", "cautions": ["Some of these results are doubtful; see the notes after them."], "at_300_k_microohm_cm": 193.0, "at_other_broadenings_microohm_cm": {"0.05 eV": 207.0, "0.2 eV": 187.0, "0.4 eV": 179.0}, "notes_on_the_results": {"cautions": ["In this cell, the program found no broadening at which the conductivity is level at 300 K.", "Among the checked alloys that were calculated at 100 to 200 µΩ cm, one constant did as well as this method (22%), so a small difference from another such alloy may not be real."]}}, "density_of_states": {"method": "Our sums over the same levels, in r²SCAN without spin, by our plane-wave PAW DFT code, each broadened by exp(−x²/s²) with s = 0.15 eV, and counting both spins.", "known_error": "It wasn't checked against measurements. A measured Sommerfeld coefficient is larger than the bare one, by the electrons' coupling to vibrations and spins.", "at_the_fermi_level_per_ev_and_atom": 0.58}, "run_times": ["r²SCAN ground state and Kubo–Greenwood sums in our DFT code (100 atoms): 181 s on 16 vCPUs (AMD EPYC)."]}